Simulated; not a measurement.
{"formula": "Bi4V2O11", "space_group": "Cm", "property": "point defect", "of": {"defect": "Pb on Bi's site", "site": ["Bi", "4b", 0.0706, 0.3238, 0.4774]}, "method": {"name": "r²SCAN supercell at one k-point, searched from several starting structures in PBEsol, corrected for its size, and set against HSE06's band edges", "program": "VASP 6.6.1, with our DFT code for the band edges and the permittivity, and pydefect 0.10.1 for the correction", "known_error": "Twenty-four acceptors' levels were 0.26 eV from measured ones on average, and mostly too deep; formation energies were 0.5 eV off for Schottky and Frenkel pairs, nearly all in halides, and a like calculation of neutral oxygen vacancies was 0.8 eV off."}, "notes": ["The band edges are HSE06's, by our DFT code, 3.7 eV apart. Aligned by the mean electrostatic potential, HSE06's valence-band top lies 0.49 eV below r²SCAN's, and its conduction-band bottom 0.40 eV above r²SCAN's, whose gap is 2.80 eV with the supercell's settings. These values leave out spin–orbit coupling, which narrows the ground state's gap by 0.18 eV. Unless it is said below, a deep level stays put while those edges move, so its depth changes by that edge's shift.", "Each charge's spin was chosen at a k-point that splits degenerate levels, and in PBEsol unless another came close there, so a higher one may be the true one. Only the nearest neighbours are listed, so longer bonds may be left out.", "The remaining notes are on the crystal's structure and ground state.", "With spin–orbit coupling a gap in r²SCAN is usually too narrow, so it needn't be nearer the real one than the gap without."], "caution": "Some of these results are doubtful; see the notes after them.", "values": {"stable_charges": null, "transition_levels": null, "formation_energy_with_fermi_level_at_valence_band_top_eV": null, "formation_energy_with_fermi_level_in_mid_gap_eV": null}, "structure": {"cell": {"a": 5.68, "b": 15.153, "c": 5.63, "beta": 92.21}, "sites": [["Bi", "4b", 0, 0.1612, 0], ["Bi", "4b", 0.0706, 0.3238, 0.4774], ["V", "2a", 0.0725, 0, 0.5125], ["V", "2a", 0.502, 0, 0.9422], ["O", "2a", 0.2795, 0, 0.119], ["O", "2a", 0.3731, 0, 0.6435], ["O", "2a", 0.9185, 0, 0.7546], ["O", "4b", 0.132, 0.3988, -0.0022], ["O", "4b", 0.3007, 0.2471, 0.2246], ["O", "4b", 0.3202, 0.2501, 0.7071], ["O", "4b", 0.4914, 0.4023, 0.3817]], "relaxed_in": "r²SCAN", "starting_structure": "a calculated one from the Alexandria database"}, "ground_state": {"method": "r²SCAN", "program": "our DFT code", "energy_above_hull_meV_per_atom": 17, "magnetic_order": "none"}, "notes_on_the_results": {"notes": ["The perfect crystal gains by a distortion that a defect or a carrier set off in another calculation, so it is probably unstable at 0 K, and these numbers are for the undistorted form.", "Charges from +3 to −1 were calculated, in a supercell of 68 atoms whose images lie 9.9 Å apart. There, at one mean-value k-point, away from Γ, VASP relaxed 18 defect structures with PBEsol, and then, with r²SCAN, the best at each charge that the defect held. A relaxation stops, often at its first step in the second functional, once it is predicted to gain under 4 meV more in the first or 8 meV in the second, and that gain is counted. One that runs out of steps may have up to 50 meV left. The size correction (after Kumagai and Oba) uses a static permittivity of 29 to 44 by axis. Of two sites it is on the one that is lowest at a charge of −1, by 0.07 eV in PBEsol. Its other charges were started only there, and on another site its levels may differ.", "The defect's levels aren't settled, since at a charge of +3 and +1 the whole cell rearranged. Started from the same rearrangement, the perfect supercell gains nothing that matters in PBEsol, so the rearrangement is the defect's own, and reaches too far for this cell.", "The study goes on without counting those runs of the defect, so none of the numbers below is settled. As the Fermi level rises through the gap, the defect's charge goes from +3 to +2, then 0, then −1. (+3/+2) lies 0.49 eV above the valence-band top and 3.20 eV below the conduction-band bottom. (+2/0) lies 0.65 eV above the valence-band top and 3.05 eV below the conduction-band bottom. It takes more than one electron at once (negative U), and there the charge +1 lies 0.16 eV higher. (0/−1) lies 0.85 eV above the valence-band top and 2.85 eV below the conduction-band bottom: its hole traps itself on and around one Pb (one with 4 O neighbours). That comes from the closed shell's own orbital, counted from the band edge, which avoids the self-interaction that spreads such a carrier. This level moves with that edge, so HSE06's shift is no part of its depth. In our tests a carrier that spreads this far over its neighbours came out 0.2 to 0.3 eV too deep in a cell of the usual size. A missing state could only deepen the acceptor level.", "At a charge of −1, it has 5 O at 2.39 to 2.78 Å, where Bi had 5 O at 2.19 to 2.74 Å. At a charge of +2, with one unpaired electron and 82% of the atoms' spin on two O, it has 6 O at 2.36 to 2.87 Å, where Bi had 6 O at 2.19 to 2.96 Å (of which 1 O is now 2.92 Å away), and lies 0.6 Å off the site, and one O atom has moved 1.3 Å off its site, and two O have formed a bond of 1.36 Å. At a charge of +3, with two unpaired electrons and 60% of the atoms' spin on two O, it has 7 O at 2.35 to 2.85 Å, where Bi had 5 O at 2.19 to 2.74 Å (of which 1 O is now 2.97 Å away), and lies 0.6 Å off the site, and one O atom has moved 1.4 Å off its site, and two O have formed a bond of 1.30 Å. At a charge of 0 the defect has the trapped hole. 32% of its orbital is on one Pb, with 42% in all on four O nearby. The Pb's 4 bonds to O, of 2.39 to 2.50 Å, shorten by between 0.09 and 0.17 Å. The Pb moves 0.25 Å relative to those neighbours. Farther out, two O at 2.78 to 2.94 Å move most, by 0.40 to 0.45 Å.", "Formation energy, not settled: 1.11 eV with the Fermi level in mid-gap (0.33 eV at the valence-band top and −0.73 eV at the conduction-band bottom), under the conditions of growth that favour the defect most, with chemical potentials, counted from the elements at 0 K, of −2.32 eV for Pb and −1.60 eV for Bi, in equilibrium with O₂ gas at 1000 K and 1 bar, solid BiVO₄ from the Materials Project, solid Bi₂₄V₂O₄₁ from the Materials Project and solid PbBi₆V₄O₂₀ from the Materials Project. Where the energy is below zero, the defect would form until it had moved the Fermi level. A known phase that wasn't calculated might rule that growth out. These energies put the crystal 7 meV per atom above its competing phases of other formulas, which is within the functional's error, so it is taken as level with them, which narrows the chemical potentials' range or fixes them.", "At a charge of 0 the defect can capture an electron from the conduction-band bottom, which frees 2.85 eV. Its luminescence isn't settled, since its levels aren't, so these numbers are only for information. The atoms then move, by 8.3 amu^½ Å in mass-weighted distance, and give 0.90 eV to phonons, so the emission peaks at 1.94 eV. Of that relaxation, 0.29 eV is the correction for the cell's size, mostly for the ions' polarisation beyond it. The motion and its forces are only those within the cell. By the forces that set off that motion, the phonons' mean energy is 46 meV, and so the Huang–Rhys factor is 19. That makes the band 0.48 eV wide at half its height in the cold, and 0.57 eV at 300 K. The two states' parabolas cross 1.0 eV up, which is the classical barrier to capture without light. Any error in HSE06's gap passes into these energies.", "At a charge of +3, +1 and −1 at least one starting structure didn't settle, or rearranged the whole cell, and is left out. Spin–orbit coupling is left out, and could move a level in the 6p shell of Pb by half an eV or more, though hardly one in its 6s shell.", "These further numbers aren't settled. Another state at a charge of +1 isn't counted, since the whole cell rearranged. If it is counted, then by r²SCAN's own states, at +3, +2, +1, 0 and −1, without the trapped one, (+3/+1) lies 0.29 eV above the valence-band top, and (+1/−1) lies 1.02 eV above the valence-band top.", "The remaining notes are on the crystal's structure and ground state.", "The crystal's relaxation moved far from the starting structure.", "Such an estimate is often off by about 10 meV per atom. The estimate rests on a structure that a learned potential relaxed, and DFT didn't.", "Another structure of this formula, one from the Materials Project in space group P2_1/c, lies 11 meV per atom below the crystal.", "Without spin–orbit coupling, a wide gap in r²SCAN of an oxide of Bi is typically within about 10% of the measured edge of absorption."]}, "run_times": {"this_property": ["Our DFT code, r²SCAN single point (17 atoms, 36 k-points): 12 s on 4 vCPUs (AMD EPYC).", "Our DFT code, HSE06 single point with band energies (17 atoms, 36 k-points, bands at 4 k-points): 94 s on 16 vCPUs (AMD EPYC).", "Our DFT code, r²SCAN single point with band energies (17 atoms, 90 k-points, bands at 4 k-points): 34 s on 4 vCPUs (AMD EPYC).", "Our DFT code, r²SCAN DFPT Γ-point phonons, permittivity and Born charges with their ground state (17 atoms, 75 k-points, further k-points of its own for the field's response): 86 s on 16 vCPUs (AMD EPYC).", "pydefect, finite-size charge corrections, 30 runs: 1 to 3 s each on 4 vCPUs (AMD EPYC), summing to 66 s.", "Its runs, timed or not, include those on the perfect crystal, and any on an element, but not those behind its hull of competing phases."]}}